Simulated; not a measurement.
{"formula": "Ni2Ru2Ir", "space_group": "P2_1/m", "property": "Mössbauer parameters", "of": {"nucleus": "193Ir"}, "method": {"name": "r²SCAN", "program": "dft", "known_error": "These runs use's own PAW data, which differ from the ground state's."}, "notes": ["Spin–orbit coupling is left out, which can move the gradients at and beside Ir. In our tests it moved some heavy elements' by next to nothing, and Bi's in Bi₂Se₃ by over half."], "values": {"sites": {"Ir": {"isomer_shift_mm_per_s": 1.29, "quadrupole_splitting_mm_per_s": 0.49, "Vzz_1e21_V_per_m2": 3.1, "asymmetry": 0.35, "Vzz_axis": "along its bonds to Ni and Ru"}}}, "structure": {"cell": {"a": 4.53, "b": 4.218, "c": 6.907, "beta": 108.46}, "sites": [["Ni", "2e", 0.0644, 0.25, 0.2923], ["Ni", "2e", 0.8715, 0.25, 0.9062], ["Ru", "2e", 0.459, 0.25, 0.0998], ["Ru", "2e", 0.6731, 0.25, 0.5112], ["Ir", "2e", 0.2563, 0.25, 0.7025]], "relaxed_in": "r²SCAN", "starting_structure": "a calculated one from the Alexandria database"}, "ground_state": {"method": "r²SCAN", "program": "dft", "energy_above_hull_meV_per_atom": 93, "magnetic_order": "none"}, "notes_on_the_results": {"notes": ["The parameters are for atoms at rest. Velocities are for the γ ray of 73 keV. The splitting has the sign of eQVzz, for the ground level's tabulated quadrupole moment Q of +751 mb (Stone, IAEA, INDC(NDS)-0833, 2021).", "By Löwdin's projections in the DFT code, Ir's d orbitals hold 7.83 electrons, and dxy + dx²−y² − (dxz + dyz)/2 − dz² is +0.01, with z along the axis of Vzz. These counts move charge from anions to cations, so they compare only between sites with like neighbours, and to about 0.03 electron. A positive imbalance makes Vzz more positive, but uneven p orbitals, which aren't counted, often outweigh it.", "The isomer shift is against Ir metal, from the density at the nucleus by a straight line that is fitted to the measured shifts of 7 sites. So few sites make the known error itself unsure, and five of them are complex ions, which we calculated in salts of our own choice."]}, "run_times": {"this_property": ["r²SCAN single point with electric field gradients (10 atoms, 3,042 k-points): 50 s on 16 vCPUs (Intel Xeon).", "r²SCAN single point with electric field gradients on a coarser k-mesh as a check (10 atoms, 1,500 k-points): 74 s on 4 vCPUs (Intel Xeon).", "r²SCAN single point (10 atoms, 704 k-points): 38 s on 16 vCPUs (Intel Xeon).", "Together these used 28 vCPU-minutes."]}}